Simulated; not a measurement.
{"formula": "C4H6CoN14", "space_group": "P-1", "property": "Bader charges", "method": {"name": "r²SCAN+rVV10, with Bader's analysis of the density", "program": "our DFT code", "known_error": "In our tests on over 100 crystals, our DFT code's and VASP's mean charges of an element differed by 0.01 e in the median, and by about 0.3 e at most, in perchlorates, where our DFT code's match a calculation with all the electrons."}, "notes": ["Sites are numbered by element in the order of the structure's list, and are given only where an element's atoms differ by 0.05 e or more.", "A Bader charge is not an oxidation state: in a salt it's usually smaller, and in an alloy it also counts how the atoms share the space.", "Our own script averages the atoms' charges, and gives any maximum of the density on a bond between two like atoms of a non-metal or metalloid to those atoms.", "The remaining notes are on the crystal's structure and ground state.", "r²SCAN makes azides too stable beside N₂. So an azide can seem stable though the real one would release energy by giving off N₂.", "Without a U, the gap in r²SCAN+rVV10 of a compound with moments on an open d shell can be several times too narrow.", "r²SCAN+rVV10 can choose the wrong magnetic order, or give one to a crystal that really has none."], "caution": "The crystal's structure or ground state is in some doubt; see the notes after the results.", "values": {"mean_charges_e": {"Co": 1.38, "C": 0.72, "N": -0.37, "H": 0.14}, "charges_of_unlike_sites_e": {"C1": 1.11, "C2": 1.11, "C3": 0.33, "C4": 0.34, "N1": -0.07, "N2": -0.88, "N3": -0.24, "N4": -0.08, "N5": -0.79, "N6": -0.79, "N7": -0.06, "N8": -0.08, "N9": -0.21, "N10": -0.26, "N11": -0.88, "N12": -0.21, "N13": -0.29, "N14": -0.28, "H1": 0.19, "H2": 0.2, "H3": 0.11, "H4": 0.11, "H5": 0.14, "H6": 0.11}, "mean_basin_volumes_Å3": {"Co": 9.2, "C": 8.0, "N": 12.4, "H": 5.2}}, "structure": {"cell": {"a": 6.559, "b": 8.867, "c": 9.338, "alpha": 76.11, "beta": 88.14, "gamma": 70.22}, "sites": [["Co", "1a", 0, 0, 0], ["Co", "1f", 0.5, 0, 0.5], ["C", "2i", 0.0121, 0.2311, 0.4286], ["C", "2i", 0.2302, 0.2465, 0.8798], ["C", "2i", 0.3284, 0.5225, 0.6618], ["C", "2i", 0.3891, 0.4772, 0.8261], ["N", "2i", 0.0446, 0.4731, 0.3527], ["N", "2i", 0.0974, 0.6088, 0.6267], ["N", "2i", 0.1135, 0.8897, 0.2203], ["N", "2i", 0.1347, 0.2679, 0.0977], ["N", "2i", 0.1367, 0.1836, 0.9944], ["N", "2i", 0.2189, 0.2126, 0.4418], ["N", "2i", 0.2225, 0.3788, 0.0491], ["N", "2i", 0.2333, 0.3651, 0.3935], ["N", "2i", 0.2634, 0.8897, 0.2853], ["N", "2i", 0.2957, 0.8674, 0.9184], ["N", "2i", 0.2824, 0.3678, 0.9118], ["N", "2i", 0.3167, 0.8821, 0.7909], ["N", "2i", 0.334, 0.8929, 0.6639], ["N", "2i", 0.4167, 0.8817, 0.3525], ["H", "2i", 0.0629, 0.8623, 0.5484], ["H", "2i", 0.2597, 0.2079, 0.7779], ["H", "2i", 0.3421, 0.5859, 0.8713], ["H", "2i", 0.3745, 0.4132, 0.6173], ["H", "2i", 0.4148, 0.6039, 0.6067], ["H", "2i", 0.4351, 0.5838, 0.1571]], "relaxed_in": "r²SCAN+rVV10", "starting_structure": "a measured one from the Crystallography Open Database"}, "ground_state": {"method": "r²SCAN+rVV10", "program": "our DFT code", "energy_above_hull_meV_per_atom": 370, "magnetic_order": "antiferromagnetic"}, "notes_on_the_results": {"notes": ["The remaining notes are on the crystal's structure and ground state.", "Its volume ends 5% smaller than in the measured structure from which it began."]}, "run_times": {"this_property": ["Our DFT code, r²SCAN+rVV10 single point with Bader charges, with its SCF unconverged (100 atoms, 48 k-points, spin-polarised): 24 min on 16 vCPUs (AMD EPYC).", "Our DFT code, r²SCAN+rVV10 single point with Bader charges (100 atoms, 48 k-points, spin-polarised): 12 min on 32 vCPUs (AMD EPYC).", "Together these used 13 vCPU-hours."]}}